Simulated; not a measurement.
{"formula": "Ag3SnBr2F6", "space_group": "C2/m", "property": "plasma frequency and Fermi velocity", "method": {"name": "r²SCAN", "program": "The DFT code and BoltzTraP2 26.3.1", "known_error": "In our tests on 28 metals, its plasma frequencies missed the measured ones by 13% in the median and were mostly too high, most of all in the magnets Fe and FeSn, at 1.7 and 2.6 times the measured."}, "notes": ["BoltzTraP2 interpolated the bands from 688 irreducible k-points. The sums over the Fermi surface are at 300 K, without spin–orbit coupling. The plasma frequency is Drude's, unscreened. All electrons are taken to have one mean free path λ, which isn't calculated. Correlations that make electrons heavier are left out.", "These are the figures of the magnetic order that is given, and can change much with that order.", "The remaining notes are on the crystal's structure and ground state.", "Without a U, r²SCAN can turn an insulating oxide or halide with moments into a metal.", "r²SCAN can give a metal moments that are too large, or that the real one lacks, and can choose the wrong order."], "caution": "The crystal's structure or ground state is in some doubt; see the notes after the results.", "values": {"plasma_frequency_eV": 1.24, "rms_fermi_velocity_1e5_m_per_s": 1.69, "resistivity_times_mean_free_path_1e-16_ohm_m2": 56.6, "lowest_plasma_frequency_eV": 0.85, "highest_plasma_frequency_eV": 1.57, "resistivity_times_mean_free_path_along_best_axis_1e-16_ohm_m2": 37.5, "resistivity_times_mean_free_path_along_worst_axis_1e-16_ohm_m2": 107, "spin_polarisation_of_current_percent": -53}, "structure": {"cell": {"a": 13.202, "b": 6.609, "c": 4.932, "beta": 88.42}, "sites": [["Ag", "2a", 0, 0, 0], ["Ag", "4f", 0.25, 0.25, 0.5], ["Sn", "2d", 0, 0.5, 0.5], ["Br", "4i", 0.1884, 0, 0.1377], ["F", "4i", 0.3714, 0, 0.7124], ["F", "8j", 0.0605, 0.2834, 0.723]], "relaxed_in": "r²SCAN", "starting_structure": "a calculated one from the Alexandria database"}, "ground_state": {"method": "r²SCAN", "program": "dft", "energy_above_hull_meV_per_atom": 4, "magnetic_order": "ferromagnetic", "kind_of_order_is_decided_in_this_method": false}, "notes_on_the_results": {"notes": ["The plasma frequency is 1.57 eV at 31° from [101], 1.20 along b and 0.85 at 18° from [10−1], with a root mean square of 1.24.", "The resistivity times λ is 37.5 × 10⁻¹⁶ Ω m² at 31° from [101], 58.8 along b and 107 at 18° from [10−1], with a harmonic mean of 56.6.", "The mean plasma frequency is 0.60 eV for the majority spin and 1.09 eV for the minority spin, which add in squares. In these sums the two spins have 0.09 and 0.28 states per eV and atom, with root-mean-square velocities of 1.63 and 1.71 × 10⁵ m/s. With one relaxation time, the current's spin polarisation is 53%, in favour of the minority spin.", "The remaining notes are on the crystal's structure and ground state.", "The magnetic order is undecided, since the lowest states are too close to rank with confidence.", "The ground state's Fermi level lies about 0.5 eV below a gap of about 2.0 eV, with 1 hole between them for every 12 atoms."]}, "run_times": {"this_property": ["r²SCAN single point with band energies, 6 runs (12 atoms, 480 k-points, spin-polarised): from 33 s (bands at 101 k-points) to 84 s (bands at 320 k-points) on 16 vCPUs (Intel Xeon), summing to 6.5 min.", "BoltzTraP2, band interpolation and Boltzmann transport, 3 runs (12 atoms, 6 bands): from 3 s (101 irreducible k-points) to 5 s (688 irreducible k-points) on 4 vCPUs (AMD EPYC), summing to 11 s.", "Together these used 1.7 vCPU-hours."]}}